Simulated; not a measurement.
{"defect": "a dangling bond on Si, backed by three N", "passivant": "As in place of the Si", "place": "1.0 Å into the amorphous Si₃N₄ from interface 2, the N face, (000-1), of Al₀.₂₅Ga₀.₇₅N under Si₃N₄", "stack": "Si₃N₄ on the polar faces of Al₀.₂₅Ga₀.₇₅N", "series": ["one dangling bond's passivants (at H168, a dangling bond on Si, backed by three N) in a stack of Si₃N₄ on the polar faces of Al₀.₂₅Ga₀.₇₅N, by the passivant", "As in place of the Si on the dangling bonds in a stack of Si₃N₄ on the polar faces of Al₀.₂₅Ga₀.₇₅N", "As in place of the X (X is the site's own atom), at the dangling bond that H168 leaves in a stack of Si₃N₄ on the polar faces of Al₀.₂₅Ga₀.₇₅N, and in stacks of the same bonding, by the channel's share of Al"], "model": "The clean cell has 292 atoms and is 11.5 × 11.5 Å in the plane. It repeats 12 Å of Al₀.₂₅Ga₀.₇₅N and 11 Å of amorphous Si₃N₄, with no vacuum. In the plane the Al₀.₂₅Ga₀.₇₅N has r²SCAN's lattice constant of GaN (a = 3.184 Å). About a quarter of each plane's cations are Al, at random, but its band edges are an ordered alloy's. The film is one small network of about 3.0 g/cm³, which stands in for the glass. 10% of its atoms are H, which its band edges and permittivity leave out. Interface 1 has ten Ga–N and three Al–N bonds to the film. Interface 2 has seven N–Si bonds to the film, with three threefold N atoms left unbonded to it. Both faces' bonding was chosen by counting electrons, to fill every bond and to offset the crystal's polarisation. In r²SCAN the highest filled level, which lies mostly on N in the film, is 0.5 eV over the channel's valence edge. The cell has one twofold N atom, five fourfold N atoms and one fivefold Si atom. The cell has the bonds of a model of Si₃N₄ on the polar faces of GaN. That is one of 48 networks that were annealed by switching bonds under a model of springs, with 21 H atoms on chosen sorts of site. The learned potential PET-MAD relaxed the lowest, and r²SCAN chose among eight for a low energy, a clean gap, a small field in the channel and a usual density. The cell was aged until 47 anneals and pushes with PET-MAD proposed nothing that r²SCAN put 0.01 eV lower. r²SCAN then relaxed its atoms and its period. A real interface has many local structures, and this is only one.", "method": "Plane-wave PAW DFT in our DFT code, with waves that fade out about a cutoff of 510 eV and end at 561, the one k-point (¼, ¼, ¼) and 0.01 eV of Gaussian smearing. The meta-GGA r²SCAN and the screened hybrid HSE06 each relaxed all the atoms, at a fixed lattice. The learned potential PET-MAD, which knows no charge, relaxed 12 starts of the bare defect and 15 with the passivant, and proposed their forms. Rough neutral single points, and then the relaxed states' orbitals, suggested which charges could be stable with the Fermi level between about 0.0 and 5.0 eV on HSE06's scale below. No charge past ±4 was tried, nor past ±2 in a cell that differs from the clean one only by an O atom or an added H. r²SCAN relaxed the likeliest forms, and any that were built by rule, with the charge +1, 0 or −1 when bare and +2, +1, 0, −1, −2 or −4 with the passivant. HSE06 relaxed the lowest of them, and further starts. Each charge's lowest state was then solved again with a free spin and a search for lower electronic states. A charge counts only if it stays at the defect, and its periodic images are removed by this study's own solution of Komsa and Pasquarello's model for layered dielectrics. The single points are only of the charges that HSE06 holds. So small a cell can't show a shallow level. A layer's band edges are calculated apart, in the same functional on a k-mesh, and lined up by the potential at its inner atoms. They are the bulk material's, and lack a thin layer's confinement, though a monolayer's are those of the lone sheet. A crystal's have r²SCAN's shift from spin–orbit coupling, which nothing else has, and a glass's lie in the tails of its bands. No energy has vibrations or temperature.", "known_errors": "Against 10 measured activation energies of H₂'s reaction with dangling bonds and of the H's loss, with zero-point terms, HSE06 was 0.35 eV off on average (16% of their size). That missed our marks, but beat predicting no change between like cases. The others' mean misses were: HISS 0.36 eV (17%), r²SCAN 0.39 eV (18%). At the Si and Ge of a channel, its barriers counted from H₂ in the gas were on average 0.33 eV too low (21%), and its energies to free an H atom 0.48 eV too high (18%). Some of the measured barriers count from H₂ dissolved in the oxide, which could move that first error by 0.1 eV (6%) either way. Those are all in Si, SiGe, SiC or SiO₂, and no other material's, passivant's or step's energy was checked. r²SCAN's anharmonic X–H stretches were on average 2.6% from 12 measured ones, some of them on free surfaces. That failed our check, as it did no better between like cases than predicting no change. Against 10 measured levels of dangling bonds at Si and SiC under SiO₂, HSE06 was 0.58 eV off on average (28% of the gap). That failed our check, as it did no better between like cases than predicting no change. On Si its +1/0 levels were on average 0.31 eV too low (28%), and its 0/−1 levels 0.13 eV too high (12%). On SiC those of a C adatom over a second-layer C, which may not be the measured centre, were 2.01 eV too high (62%). On the hollow site, which was tried afterwards, its +1/0 level was 0.43 eV too low (13%), and its 0/−1 level 0.92 eV too high (28%). Against 46 measured levels of main-group defects in bulk crystals, placed in the middle of such stacks' channels, HSE06 gave a value for 43, and was 0.13 eV off on average (7% of the gap). That missed our marks, but beat predicting no change between like cases. Against 24 measured levels of transition metals placed likewise, HSE06 was 0.18 eV off on average (13% of the gap). That passed our check. Against 9 measured levels in insulators, which are less surely assigned, HSE06 gave a value for 7, and was 0.54 eV off on average (8% of the insulator's calculated gap), mostly too low. That missed our marks, but beat predicting no change between like cases. Against 36 measured valence offsets at insulators, HSE06 was 0.73 eV off on average (36% of their size), mostly too low. That missed our marks, but beat predicting no change between like cases. HSE06's isotropic hyperfine couplings were a median of 22% from 9 measured ones. That missed our marks, but beat predicting no change between like cases. This stack's HSE06 barrier for holes from Al₀.₂₅Ga₀.₇₅N into amorphous Si₃N₄, at its (0001) face, is 0.83 eV (19% of the latter layer's calculated gap) under one laboratory's measurement. This stack's HSE06 barrier for electrons from Al₀.₂₅Ga₀.₇₅N into amorphous Si₃N₄, at its (0001) face, is 0.70 eV (94%) over one laboratory's measurement. At the nitride's K centre (a dangling bond on Si with three N behind it), HSE06 had the neutral's spin on that Si, as measured, at 6 of 6 sites, and the measured negative U at 2 of 6 sites (with no value at 1). The mean of its two levels was 1.22 eV too low (27% of the gap). This is no independent check. A 4×4 k-mesh moved r²SCAN's formation energies of seven defects by up to 0.03 eV (about 1%) in a stack on Si that is 12 Å wide, and a Si vacancy's by 0.18 eV (about 5%) in one of 11 Å. The search for forms had one round unless the method says two, and it can miss a lower one, above all in a glass. After one round, a harder search put some charge over 0.1 eV lower in r²SCAN in 18 of 70 random defects, by 0.55 eV on average (19% of those formation energies) and up to 1.3. After two, a third round did so in 8 of 50 others, by 0.47 eV on average (23% of those formation energies) and up to 1.0. A state with fewer than two unpaired electrons had our DFT code's light search for lower electronic states, and its standard one lowered none of 180 such states. In 139 defects, VASP's r²SCAN levels on the same structures differed by 0.02 eV on average (0.8% of the first layer's HSE06 gap). In 73 cases drawn at random, a wider search from another seed found a passivated form over 0.1 eV lower in r²SCAN for 21, by up to 3.44 eV (74% of its binding energy). In 69 cases, VASP's r²SCAN binding energy on the same structures differed by 0.03 eV on average (0.5%).", "notes": ["Where a charge has rebonded, that goes into its binding and reaction energies too.", "In HSE06 the valence band of amorphous Si₃N₄ reaches into the gap of Al₀.₂₅Ga₀.₇₅N, to 0.53 eV, so a level or a Fermi level under that lies in that band.", "With the passivant: In HSE06's charge +1 every held start rebonded, so that the defect left the site at which it was made, or spread into the glass. A level to a charge that stayed includes that rearrangement, which needn't be undone when the carrier returns.", "With the passivant: A level within about 1 eV of an edge of amorphous Si₃N₄ may be that of a carrier which the glass traps by itself, beside the defect."], "conventions": "Edges, levels and orbitals count from each functional's own valence edge of Al₀.₂₅Ga₀.₇₅N, where that layer comes nearest to the bare defect. A built-in field makes that edge vary with depth, which moves any energy that changes the charge. A binding energy is what it takes to remove the passivant, and a reaction energy is negative where passivation gives energy off. A solid element has its r²SCAN structure, with rVV10 for As, a dense k-mesh, and no spin unless it's Cr, Mn, Fe, Co or Ni. An energy at an edge or at mid-gap has the Fermi level there in Al₀.₂₅Ga₀.₇₅N, and each defect in its lowest held charge. Atoms keep their numbers in the clean stack, added ones follow those, and z runs across the layers. Each near atom is at its periodic image nearest the defect, so a bond may cross the cell's edge. An IAO charge is an atom's charge in our DFT code's intrinsic atomic orbitals.", "band_edges_eV": {"HSE06": {"Al₀.₂₅Ga₀.₇₅N": {"valence": 0.0, "conduction": 3.72}, "amorphous Si₃N₄": {"valence": 0.53, "conduction": 4.98}}, "HISS": {"Al₀.₂₅Ga₀.₇₅N": {"valence": 0.0, "conduction": 4.6}, "amorphous Si₃N₄": {"valence": 0.49, "conduction": 5.76}}, "TASK": {"Al₀.₂₅Ga₀.₇₅N": {"valence": 0.0, "conduction": 3.68}, "amorphous Si₃N₄": {"valence": 0.62, "conduction": 5.13}}, "r²SCAN": {"Al₀.₂₅Ga₀.₇₅N": {"valence": 0.0, "conduction": 2.9}, "amorphous Si₃N₄": {"valence": 0.61, "conduction": 4.17}}, "G₀W₀ from HSE06, in the bulk crystal, on HSE06's scale, with no like correction to the defect's levels": {"known_error": "G₀W₀'s edges aren't shown to be better than the hybrids'. It has no vertex terms or vibrations, its gap of Si is 1.41 eV, or 26% over the 1.12 measured at room temperature, and a start from r²SCAN made seven crystals' gaps 6 to 15% narrower.", "Al₀.₂₅Ga₀.₇₅N": {"valence": -0.83, "conduction": 3.66}}}, "reaction_energy_at_mid-gap_eV": {"exchanging atoms with grey As and Si": {"HSE06": 2.47, "HISS": 2.51, "r²SCAN": 2.29}}, "effect on the gap of Al₀.₂₅Ga₀.₇₅N": {"bare, it has a deep level in the gap; with the passivant, it has a deep level in the gap, with a charge that has rebonded": ["HSE06", "HISS", "TASK", "r²SCAN"]}, "lowest_held_charges_as_the_Fermi_level_rises_through_that_gap": {"bare": {"HSE06": ["+1", "0", "−1"], "HISS": ["+1", "0", "−1"], "TASK": ["+1", "0", "−1"], "r²SCAN": ["+1", "0"]}, "passivated": {"HSE06": ["+1", "0", "−1", "−2"], "HISS": ["+1", "0", "−1", "−2"], "TASK": ["+1", "0", "−1", "−2"], "r²SCAN": ["+1", "0", "−1"]}}, "charge_transition_levels_eV": {"bare": {"+1/0": {"HSE06": 3.23, "HISS": 3.58, "TASK": 2.84, "r²SCAN": 2.54}, "0/−1": {"HSE06": 3.44, "HISS": 4.03, "TASK": 3.32, "r²SCAN": 2.93}}, "passivated": {"+1/0": {"HSE06": 0.56, "HISS": 0.86, "TASK": 0.06, "r²SCAN": 0.13}, "0/−1": {"HSE06": 3.5, "HISS": 3.87, "TASK": 3.26, "r²SCAN": 2.83}, "−1/−2": {"HSE06": 3.59, "HISS": 4.06, "TASK": 3.43, "r²SCAN": 3.1}}}, "agreement_of_the_functionals": {"all_give_the_reaction_with_the_elements_one_sign": true}, "bare_at_mid-gap_in_HSE06": [{"charge": "+1", "net_spin_moment_mu_B": 0, "atoms": [{"atom": "Si167", "bonds_angstrom": {"N259": 1.722, "N248": 1.753, "N8": 1.784, "N7": 1.938}, "bond_angles_degrees": [94.6, 105.6, 111.0, 113.3, 114.6, 116.6], "iao_charge": 1.46, "iao_charge_in_the_clean_stack": 1.28}], "new_bonds_angstrom": {"N7–Si167": 1.94}, "largest_move_of_a_host_atom_angstrom": {"within 5 Å": 1.27, "beyond": 0.14}, "included_correction_for_periodic_images_eV": 0.1}], "passivated_in_HSE06": [{"charge": "+1", "net_spin_moment_mu_B": 1, "atoms": [{"atom": "As293", "bonds_angstrom": {"N259": 1.823, "N8": 1.994, "N5": 2.073}, "bond_angles_degrees": [82.8, 103.7, 108.2], "iao_charge": 1.02}, {"atom": "N248", "bonds_angstrom": {"Si219": 1.695, "Si189": 1.717}, "bond_angles_degrees": [134.7], "iao_charge": -0.81, "iao_charge_in_the_clean_stack": -1.08}], "new_bonds_angstrom": {"N5–As293": 2.07, "N8–As293": 1.99, "N259–As293": 1.82}, "largest_move_of_a_host_atom_angstrom": {"within 5 Å": 0.42, "beyond": 0.19}, "hirshfeld_spins": {"N248": 0.67, "N235": 0.1}, "hyperfine_couplings_MHz": [{"atom": "N248", "isotope": "N-14", "isotropic": 25.4, "principal_values": [-11.5, -10.5, 98.1]}, {"atom": "Si219", "isotope": "Si-29", "isotropic": 36.9, "principal_values": [34.2, 38.1, 38.5]}, {"atom": "N235", "isotope": "N-14", "isotropic": 23.6, "principal_values": [17.6, 17.8, 35.4]}, {"atom": "Si189", "isotope": "Si-29", "isotropic": 32.3, "principal_values": [31.7, 32.0, 33.1]}], "localised_orbitals": [{"eV": 2.03, "spin": "down", "filling": 0.0, "share_on_the_near_atoms": 0.65, "largest_shares": {"N248": 0.63, "N235": 0.1}}, {"eV": 4.55, "spin": "up", "filling": 0.0, "share_on_the_near_atoms": 0.55, "largest_shares": {"As293": 0.28, "N5": 0.11, "Ga21": 0.05}}, {"eV": 4.55, "spin": "down", "filling": 0.0, "share_on_the_near_atoms": 0.55, "largest_shares": {"As293": 0.28, "N5": 0.11, "Ga21": 0.05}}], "included_correction_for_periodic_images_eV": 0.1}, {"charge": "0", "net_spin_moment_mu_B": 0, "atoms": [{"atom": "As293", "bonds_angstrom": {"N259": 1.895, "N8": 1.907, "N248": 2.006}, "bond_angles_degrees": [100.7, 101.3, 104.3], "iao_charge": 1.01}], "new_bonds_angstrom": {"N8–As293": 1.91, "N248–As293": 2.01, "N259–As293": 1.9}, "largest_move_of_a_host_atom_angstrom": {"within 5 Å": 0.06, "beyond": 0.03}, "included_correction_for_periodic_images_eV": 0.0, "near_atoms_angstrom": {"As293": [0.0, 0.0, 0.0], "N259": [-1.19, -1.41, -0.46], "N8": [0.12, -0.22, 1.89], "N248": [1.73, -0.73, -0.7], "N273": [-0.22, -0.15, -2.66], "Si195": [-0.75, -1.69, -2.09], "Si189": [1.48, -1.02, -2.41], "Al23": [-1.19, 1.02, 2.58], "H163": [-0.68, 2.84, 0.99], "Ga26": [1.88, 0.32, 2.53], "Ga20": [-0.26, -2.06, 2.46], "Si219": [3.32, -0.65, -0.01], "H174": [2.31, 2.29, 1.0], "Si188": [-2.24, -2.64, 0.2], "N11": [-0.71, 2.79, 2.01], "Si227": [-1.38, 1.23, -3.03], "N5": [-2.84, 0.56, 2.05]}}, {"charge": "−1", "net_spin_moment_mu_B": 1, "atoms": [{"atom": "As293", "bonds_angstrom": {"N259": 1.861, "N8": 2.009}, "bond_angles_degrees": [100.4], "iao_charge": 0.68}, {"atom": "Si189", "bonds_angstrom": {"N248": 1.627, "N235": 1.669, "N257": 1.719, "N179": 2.106}, "bond_angles_degrees": [75.9, 103.5, 111.9, 118.3, 119.9, 127.0], "iao_charge": 1.43, "iao_charge_in_the_clean_stack": 1.46}, {"atom": "N273", "bonds_angstrom": {"Si195": 1.665, "Si227": 1.666}, "bond_angles_degrees": [140.3], "iao_charge": -1.15, "iao_charge_in_the_clean_stack": -1.07}], "new_bonds_angstrom": {"N8–As293": 2.01, "N179–Si189": 2.11, "Si223–N250": 2.17, "N259–As293": 1.86}, "broken_bonds_angstrom": {"Si189–N273": 3.35}, "largest_move_of_a_host_atom_angstrom": {"within 5 Å": 1.27, "beyond": 0.34}, "hirshfeld_spins": {"As293": 0.64}, "hyperfine_couplings_MHz": [{"atom": "As293", "isotope": "As-75", "isotropic": -9.3, "principal_values": [-283.4, -266.7, 522.2]}, {"atom": "N248", "isotope": "N-14", "isotropic": 13.6, "principal_values": [12.4, 12.4, 16.1]}, {"atom": "N5", "isotope": "N-14", "isotropic": 8.0, "principal_values": [6.6, 6.7, 10.7]}, {"atom": "N259", "isotope": "N-14", "isotropic": 1.0, "principal_values": [-2.4, -2.0, 7.5]}], "localised_orbitals": [{"eV": 1.24, "spin": "up", "filling": 1.0, "share_on_the_near_atoms": 0.64, "largest_shares": {"N273": 0.39, "N283": 0.13, "As293": 0.06}}, {"eV": 1.31, "spin": "down", "filling": 1.0, "share_on_the_near_atoms": 0.68, "largest_shares": {"N273": 0.42, "N283": 0.12, "As293": 0.07}}, {"eV": 2.5, "spin": "up", "filling": 1.0, "share_on_the_near_atoms": 0.89, "largest_shares": {"As293": 0.53, "N259": 0.09}}, {"eV": 4.6, "spin": "down", "filling": 0.0, "share_on_the_near_atoms": 0.85, "largest_shares": {"As293": 0.54}}], "included_correction_for_periodic_images_eV": 0.13}, {"charge": "−2", "net_spin_moment_mu_B": 0, "atoms": [{"atom": "As293", "bonds_angstrom": {"N259": 1.959, "N8": 2.06}, "bond_angles_degrees": [97.7], "iao_charge": 0.2}, {"atom": "Si189", "bonds_angstrom": {"N235": 1.655, "N248": 1.676, "N257": 1.719, "N179": 1.945}, "bond_angles_degrees": [80.4, 107.4, 111.6, 117.5, 119.1, 119.2], "iao_charge": 1.49, "iao_charge_in_the_clean_stack": 1.46}, {"atom": "N273", "bonds_angstrom": {"Si227": 1.662, "Si195": 1.665}, "bond_angles_degrees": [139.6], "iao_charge": -1.15, "iao_charge_in_the_clean_stack": -1.07}], "new_bonds_angstrom": {"N8–As293": 2.06, "N179–Si189": 1.94, "Si221–N248": 1.87, "Si223–N250": 2.07, "N259–As293": 1.96}, "broken_bonds_angstrom": {"Si189–N273": 3.56}, "largest_move_of_a_host_atom_angstrom": {"within 5 Å": 1.9, "beyond": 0.59}, "localised_orbitals": [{"eV": 1.68, "spin": "both", "filling": 1.0, "share_on_the_near_atoms": 0.71, "largest_shares": {"N273": 0.47, "N283": 0.11}}, {"eV": 3.6, "spin": "both", "filling": 1.0, "share_on_the_near_atoms": 0.88, "largest_shares": {"As293": 0.56, "N259": 0.09}}], "included_correction_for_periodic_images_eV": 0.48}], "higher_forms_with_the_passivant": {"charge −1": {"r²SCAN": [{"eV_higher": 0.68, "net_spin_moment_mu_B": 1, "new_bonds_angstrom": {"N8–As293": 1.96, "Si223–N250": 2.0, "N248–As293": 1.93}}]}, "charge −2": {"r²SCAN": [{"eV_higher": 1.07, "net_spin_moment_mu_B": 0, "new_bonds_angstrom": {"N8–As293": 2.07, "Si223–N250": 1.97, "N248–As293": 1.95}}]}}, "charges_tried_and_not_held_with_the_passivant": {"HSE06": {"+2": "a hole lay in the stack's own filled states, wholly or in part"}, "r²SCAN": {"+2": "a hole lay in the stack's own filled states, wholly or in part", "−4": "the charge or a change of bonds went elsewhere in the stack"}}, "run_times": ["r²SCAN relaxation in our DFT code, 7 runs (291 to 292 atoms): 58 to 359 s each on 16 vCPUs (AMD EPYC, Intel Xeon).", "search of the defect's forms with the learned potential PET-MAD, 2 runs (291 atoms): 282 to 415 s each on 16 vCPUs (AMD EPYC, Intel Xeon).", "r²SCAN single point with a search for lower states in our DFT code, 4 runs (291 to 292 atoms): 137 to 439 s each on 16 vCPUs (AMD EPYC, Intel Xeon).", "r²SCAN rough single points on the proposed forms in our DFT code, 3 runs (291 atoms): 137 to 199 s each on 16 vCPUs (Intel Xeon).", "HSE06 relaxation in our DFT code (292 atoms): 342 s on 16 vCPUs (AMD EPYC).", "HSE06 single point with a search for lower states in our DFT code, 4 runs (291 to 292 atoms): 37 to 44 s each on one H200.", "HSE06 relaxation in our DFT code, 3 runs (291 atoms): 22 to 30 s each on one H200.", "HISS single point with a search for lower states in our DFT code, 4 runs (291 to 292 atoms): 51 to 62 s each on one H200.", "TASK single point with a search for lower states in our DFT code, 4 runs (291 to 292 atoms): 134 to 349 s each on 16 vCPUs (AMD EPYC, Intel Xeon).", "r²SCAN relaxation in our DFT code, 13 runs (291 to 292 atoms): 13 to 29 s each on one H100.", "r²SCAN single point with a search for lower states in our DFT code, 4 runs (291 atoms): 13 to 19 s each on one H100.", "HSE06 relaxation in our DFT code, 5 runs (291 atoms): 18 to 43 s each on one H100.", "HSE06 single point with a search for lower states in our DFT code, 5 runs (291 atoms): 41 to 127 s each on one H100.", "HISS single point with a search for lower states in our DFT code, 4 runs (291 atoms): 54 to 67 s each on one H100.", "TASK single point with a search for lower states in our DFT code, 4 runs (291 atoms): 13 to 16 s each on one H100."]}